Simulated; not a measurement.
{"formula": "TlCuCdS2", "space_group": "P2/c", "property": "effective masses", "method": {"name": "r²SCAN+rVV10 without spin–orbit coupling or phonons, as the bare bands' conductivity masses, averaged over each edge's carriers at 300 K", "program": "The DFT code and BoltzTraP2 26.3.1", "known_error": "In our tests against HSE06 with spin–orbit coupling, r²SCAN's mean masses were 8% off for the electrons of 12 semiconductors and 13% off for the holes of nine, which were mostly too light."}, "notes": ["A carrier's mass is the harmonic mean over directions.", "The distance to the next band is the least at one k-point, among the states within 0.1 eV of the edge.", "Spin–orbit coupling on its heavy atoms can change the masses markedly.", "Coordinates of k are in the reciprocal axes of the conventional cell.", "The remaining notes are on the crystal's structure and ground state.", "r²SCAN+rVV10 puts Cu's and Ag's filled d levels too high, so such a compound's gap is typically 0.6 to 1.1 eV too narrow, and can close.", "With spin–orbit coupling a gap in r²SCAN+rVV10 is usually too narrow, so it needn't be nearer the real one than the gap without."], "caution": "Some of these results are doubtful; see the notes after them.", "values": {"electron_mass_mₑ": 0.41, "electron_masses_by_direction_mₑ": {"at 9° from c": 0.31, "along b": 0.33, "at 9° from the normal to the bc plane": 0.99}, "electron_density_of_states_mass_mₑ": 0.62, "effective_density_of_conduction_states_at_300_K_per_cm3": 1.2e+19, "conduction_bottom_at": "Γ", "distance_to_the_next_conduction_band_eV": 0.23, "hole_mass_mₑ": 1.2, "hole_masses_by_direction_mₑ": {"at 15° from [10−1]": 0.72, "along b": 1.4, "at 16° from [101]": 2.6}, "hole_density_of_states_mass_mₑ": 2.0, "effective_density_of_valence_states_at_300_K_per_cm3": 7.1e+19, "valence_top_at": "zone-boundary point k = (0, 0.5, 0)", "distance_to_the_next_valence_band_eV": 0.4}, "structure": {"cell": {"a": 7.003, "b": 5.202, "c": 6.892, "beta": 105.94}, "sites": [["Tl", "2e", 0, 0.2948, 0.25], ["Cu", "2b", 0.5, 0.5, 0], ["Cd", "2f", 0.5, 0.9858, 0.25], ["S", "4g", 0.2683, 0.222, 0.942]], "relaxed_in": "r²SCAN+rVV10", "starting_structure": "a calculated one from the Alexandria database"}, "ground_state": {"method": "r²SCAN+rVV10", "program": "dft", "energy_above_hull_meV_per_atom": 72, "magnetic_order": "none"}, "notes_on_the_results": {"notes": ["With spin–orbit coupling the conduction bottom is at the zone-boundary point k = (0.5, 0, 0), so the electrons' masses may differ from these."]}, "run_times": {"this_property": ["r²SCAN+rVV10 single point with band energies, 6 runs (10 atoms, 48 k-points): from 10 s (bands at 135 k-points) to 19 s (bands at 320 k-points) on 16 vCPUs (Intel Xeon), summing to 94 s.", "r²SCAN+rVV10 single point with band energies (10 atoms, 48 k-points, bands at 1 k-point): 9 s on 4 vCPUs (Intel Xeon).", "BoltzTraP2, band interpolation and Boltzmann transport (10 atoms, 4 bands, 723 irreducible k-points): 29 s on 4 vCPUs (AMD EPYC).", "Together these used 28 vCPU-minutes."]}}